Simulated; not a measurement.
{"formula": "C6H15NO8", "space_group": "P2_1", "property": "surface energy and band edges", "of": {"face": "(1 0 0)", "termination": "H (out of HO), with H at 0.67 Å, O (out of HO) at 0.81 Å and H at 1.04 Å beneath it as cut"}, "method": {"name": "r²SCAN+rVV10 on a slab, with HSE06 for the band edges that are marked so", "program": "dft", "known_error": "In our tests on ten faces, ionisation energies were on average 0.4 eV off in HSE06 and 0.8 in r²SCAN, and up to 1.1 and 1.7 too low (MgO), and seven faces' affinities 0.3 and 0.4 eV off on average, and up to 0.9 and 1.2; the surface energy is untested."}, "notes": ["Layers, chains or molecules can stay where the learned potential left them, with forces under the limit, so the outer atoms' moves are unsure.", "The cut isn't flat, but goes round some atoms.", "The cut breaks only hydrogen bonds, 3.1 H···O (1.76 Å) per nm², for the two new faces together.", "The slab is bare and stoichiometric. A learned potential (PET-OMat) chose its cut and starting positions, from which r²SCAN+rVV10 relaxed it, with its middle held. A reconstruction may have been missed.", "The remaining notes are on the crystal's structure and ground state.", "The gap in r²SCAN+rVV10 is typically 20 to 30% too narrow, by our tests."], "values": {"surface_energy_J_per_m2": 0.17, "ionisation_energy_eV": 6.61, "electron_affinity_eV": 1.57, "ionisation_energy_hse06_eV": 7.42, "electron_affinity_hse06_eV": 1.07, "gap_at_face_eV": 5.04, "tensile_surface_stress_averaged_over_directions_N_per_m": 0.2, "outer_atoms_move_out_from_slab_middle_A": {"H": -0.49}}, "structure": {"cell": {"a": 7.382, "b": 7.473, "c": 8.617, "beta": 92.51}, "sites": [["C", "2a", 0.1552, 0, 0.3379], ["C", "2a", 0.2048, 0.1892, 0.2868], ["C", "2a", 0.2917, 0.71, 0.4223], ["C", "2a", 0.2959, 0.6433, 0.9377], ["C", "2a", 0.334, 0.9024, 0.3793], ["C", "2a", 0.3259, 0.8352, 0.8891], ["H", "2a", 0.0552, 0.3545, 0.7391], ["H", "2a", 0.0133, 0.6359, 0.9548], ["H", "2a", 0.0755, 0.0111, 0.4417], ["H", "2a", 0.1252, 0.7165, 0.1127], ["H", "2a", 0.1277, 0.4953, 0.0768], ["H", "2a", 0.1889, 0.8223, 0.6884], ["H", "2a", 0.2457, 0.2467, 0.582], ["H", "2a", 0.2243, 0.116, 0.7263], ["H", "2a", 0.2849, 0.5557, 0.837], ["H", "2a", 0.3145, 0.4579, 0.3576], ["H", "2a", 0.3257, 0.9233, 0.9901], ["H", "2a", 0.3964, 0.9658, 0.4838], ["H", "2a", 0.4107, 0.6004, 0.0122], ["H", "2a", 0.4601, 0.8414, 0.8395], ["H", "2a", 0.4488, 0.3438, 0.7339], ["O", "2a", 0.0552, 0.9098, 0.2187], ["O", "2a", 0.1746, 0.2408, 0.1516], ["O", "2a", 0.189, 0.9002, 0.7809], ["O", "2a", 0.2081, 0.6739, 0.539], ["O", "2a", 0.2355, 0.2433, 0.6962], ["O", "2a", 0.2807, 0.283, 0.3958], ["O", "2a", 0.3485, 0.5922, 0.3251], ["O", "2a", 0.442, 0.9179, 0.2506], ["N", "2a", 0.1291, 0.6203, 0.0266]], "relaxed_in": "r²SCAN+rVV10", "starting_structure": "a measured one from the Crystallography Open Database", "slab": {"atoms": 180, "thickness_A": 22.1, "surface_cell": {"a": 7.47, "b": 8.62, "gamma": 90.0}}}, "ground_state": {"method": "r²SCAN+rVV10", "program": "dft", "energy_above_hull_meV_per_atom": 132, "magnetic_order": "none"}, "notes_on_the_results": {"notes": ["The remaining notes are on the crystal's structure and ground state.", "Its volume ends 5% smaller than in the measured structure from which it began. The calculation leaves out thermal and zero-point expansion."]}, "run_times": {"this_property": ["The learned potential PET-OMat, first guess at the structure, which DFT may not use (60 atoms): 20 s on 4 vCPUs (Intel Xeon).", "The learned potential PET-OMat, screening and relaxations of candidate slabs, 4 runs: from 8.8 min (at most 128 atoms, 1 face) to 24 min (at most 200 atoms, 6 faces) on 16 vCPUs (AMD EPYC), summing to 63 min.", "r²SCAN+rVV10 relaxation in a fixed cell, 8 runs (cell with vacuum): from 45 s (120 atoms, 6 k-points, 9 steps) to 3.2 min (180 atoms, 6 k-points, 13 steps) on 16 vCPUs, summing to 11 min.", "r²SCAN+rVV10 single point, 15 runs: from 6 s (60 atoms, 3×3×3 k-mesh) to 1.8 min (180 atoms, 9 k-points, cell with vacuum) on 16 vCPUs, summing to 7.7 min.", "r²SCAN+rVV10 single point with band energies, 6 runs: from 12 s (60 atoms, 12 k-points, bands at 1 k-point) to 2.2 min (180 atoms, 9 k-points, bands at 16 k-points, cell with vacuum) on 16 vCPUs, summing to 6.5 min.", "HSE06 single point with band energies (60 atoms, 12 k-points, bands at 3 k-points): 34 s on 16 vCPUs (AMD EPYC).", "HSE06 single point, 4 runs (120 atoms, 4 k-points, cell with vacuum): 47 s to 2.6 min each on 16 vCPUs, summing to 5.2 min.", "Together these used 25 vCPU-hours.", "These runs were for 4 cuts of its faces together."]}}